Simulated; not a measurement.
{"formula": "CrFeB", "space_group": "Fmmm", "property": "Bader charges", "method": {"name": "r²SCAN, with Bader's analysis of the density", "program": "our DFT code", "known_error": "In our tests on over 100 crystals, our DFT code's and VASP's mean charges of an element differed by 0.01 e in the median, and by about 0.3 e at most, in perchlorates, where our DFT code's match a calculation with all the electrons."}, "notes": ["A Bader charge is not an oxidation state: in a salt it's usually smaller, and in an alloy it also counts how the atoms share the space.", "Our own script averages the atoms' charges, and gives any maximum of the density on a bond between two like atoms of a non-metal or metalloid to those atoms.", "Electrons between the atoms, as in an electride, count as an atom's unless the density has a maximum there.", "The remaining notes are on the crystal's structure and ground state.", "r²SCAN puts the magnetic metals Cr, Fe and Co too low in energy beside many of their compounds, so one that has been made can seem unstable, most of all where that element is among its competing phases.", "r²SCAN can give a metal moments that are too large, or that the real one lacks, and can choose the wrong order."], "caution": "The crystal's structure or ground state is in some doubt; see the notes after the results.", "structure": {"cell": {"a": 4.192, "b": 7.218, "c": 7.336}, "sites": [["Cr", "8h", 0, 0.1676, 0], ["Fe", "8i", 0, 0, 0.3305], ["B", "8f", 0.25, 0.25, 0.25]], "relaxed_in": "r²SCAN", "starting_structure": "a calculated one from the Open Quantum Materials Database"}, "values": {"mean_charges_e": {"Cr": 0.66, "Fe": 0.22, "B": -0.88}, "mean_basin_volumes_Å3": {"Cr": 9.4, "Fe": 10.0, "B": 8.3}}, "ground_state": {"method": "r²SCAN", "program": "our DFT code", "energy_above_hull_meV_per_atom": 118, "magnetic_order": "antiferromagnetic", "kind_of_order_is_decided_in_this_method": false}, "notes_on_the_results": {"notes": ["The remaining notes are on the crystal's structure and ground state.", "The magnetic order is undecided, since the lowest states are too close to rank with confidence."]}, "run_times": {"this_property": ["Our DFT code, r²SCAN single point with Bader charges (24 atoms, 432 k-points, spin-polarised): 89 s on 16 vCPUs (Intel Xeon)."]}}